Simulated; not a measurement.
{"formula": "Ag2MgSnS4", "space_group": "P-42m", "property": "Pockels effect", "method": {"name": "r²SCAN perturbation theory for χ⁽²⁾, the Raman tensors, the Born charges and the vibrations at Γ, in a clamped cell at 0 K and at low optical frequency", "program": "The DFT code, with our own scripts for combining those by Veithen, Gonze and Ghosez's formula", "known_error": "In our tests on three crystals whose gaps in r²SCAN are under 1.5 eV, CdSe's r was 0.9 times the measured one, GaAs's 1.4 times, and CuCl's had the wrong sign."}, "notes": ["r is in Voigt's notation, with x, y and z along a, b and c. Symmetry gives the entries that aren't listed, and all change sign in the inverted crystal.", "Each largest value is over all polarisations of the light and directions of the field. The field's sense, which isn't given, is the one that makes r positive, and its parts' signs follow that.", "A field E changes the refractive index n by −n³rE/2.", "A direction in square brackets is a lattice vector's.", "The values leave out spin–orbit coupling.", "The remaining notes are on the crystal's structure and ground state.", "r²SCAN puts Cu's and Ag's filled d levels too high, so such a compound's gap is typically 0.6 to 1.1 eV too narrow, and can close."], "caution": "The crystal's structure or ground state is in some doubt; see the notes after the results.", "structure": {"cell": {"a": 5.65, "c": 5.98}, "sites": [["Ag", "2e", 0.5, 0, 0], ["Mg", "1b", 0.5, 0.5, 0.5], ["Sn", "1c", 0, 0, 0.5], ["S", "4n", 0.2471, 0.2471, 0.2653]], "relaxed_in": "r²SCAN", "starting_structure": "a calculated one, made by putting other elements into a structure from the Materials Project or the Crystallography Open Database and relaxing it with the learned potential PET-OMat"}, "values": {"largest_r_pm_per_V": 1.34, "largest_n3r_pm_per_V": 20.0, "largest_n3r_over_the_permittivity_along_the_field_pm_per_V": 2.34, "of_the_largest_r": {"light_polarised": "at θ = 45° from z and φ = 45° from x", "field": "at θ = 88° from z and φ = 45° from x", "electrons_part_pm_per_V": -0.54, "ions_part_pm_per_V": 1.88, "clamped_permittivity_along_the_field": 8.56, "vibrations_that_give_most": [{"frequency_cm-1": 197, "part_pm_per_V": 2.02, "kinetic_energy": "82% on S and 11% on Ag"}, {"frequency_cm-1": 328, "part_pm_per_V": -0.88, "kinetic_energy": "64% on S and 27% on Mg"}, {"frequency_cm-1": 178, "part_pm_per_V": 0.68, "kinetic_energy": "48% on S, 21% on Sn, 19% on Mg and 13% on Ag"}]}, "of_the_largest_n3r": {"light_polarised": "along [101]", "field": "along b", "refractive_index": 2.464, "r_pm_per_V": 1.34, "electrons_part_pm_per_V": -0.53, "ions_part_pm_per_V": 1.87, "vibrations_that_give_most": [{"frequency_cm-1": 197, "part_pm_per_V": 2.01, "kinetic_energy": "82% on S and 11% on Ag"}, {"frequency_cm-1": 328, "part_pm_per_V": -0.88, "kinetic_energy": "64% on S and 27% on Mg"}]}, "r_pm_per_V": {"r41": 1.34, "r63": 0.09}, "electrons_parts_pm_per_V": {"r41": -0.53, "r63": -0.59}, "ions_parts_pm_per_V": {"r41": 1.87, "r63": 0.68}, "refractive_indices_for_light_polarised": {"across c": 2.397, "along c": 2.529}}, "ground_state": {"method": "r²SCAN", "program": "dft", "energy_above_hull_meV_per_atom": 22, "magnetic_order": "none"}, "notes_on_the_results": {"notes": ["The electrons' response keeps r²SCAN's own gap, which is about 0.9 eV on its k-mesh, though a mesh can miss the band edges. The cell is clamped, as above its acoustic resonances, so the part that a piezoelectric strain adds is left out.", "The ratio of n³r to the clamped permittivity along the field is largest for about the same light and field as n³r. That permittivity is 8.56.", "The remaining notes are on the crystal's structure and ground state.", "Another structure of this formula, one from Alexandria in space group I-4, lies 17 meV per atom below the crystal."]}, "run_times": {"this_property": ["r²SCAN DFPT Raman tensors and χ⁽²⁾ with their ground state (8 atoms, 4×4×4 k-mesh, 448-point k-mesh for the density and further k-points of its own for the field's response): 4.8 min on 16 vCPUs (AMD EPYC).", "r²SCAN DFPT Γ-point phonons, permittivity and Born charges with their ground state (8 atoms, 128 k-points, further k-points of its own for the field's response): 35 s on 16 vCPUs (AMD EPYC).", "Together these used 86 vCPU-minutes."]}}